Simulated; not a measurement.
{"formula": "Sc5Sb4Te", "space_group": "Immm", "property": "optical response and colour of a metal", "method": {"name": "r²SCAN+rVV10", "program": "dft", "known_error": "In our tests on 21 metals, its reflectance near 633 nm missed the measured one by 4 percentage points in the median, but by 19 to 28 in copper, TiN and AuAl₂, and in an earlier test by 38 in VN."}, "notes": ["The spectrum is that of independent particles, without local fields or spin–orbit coupling. The free electrons' damping isn't calculated, but taken as 0.1 eV. The transitions between bands are smeared by 0.1 eV, and their lifetimes, which would smooth peaks and dips, are left out.", "A reflectance is a flat surface's at normal incidence, and the colour is that of its mirror reflection in daylight. They and ε are means over polarisations. The film is free-standing and has that mean ε, and the sunlight is AM1.5G. The sphere is far smaller than the wavelength, and a value for a range is a mean over photon energy.", "The lowest plasmon is taken as the first energy at which ε₁ rises through zero with an ε₂ under 2, or under 5 if that zero is sharp. The strongest peak of energy loss can lie far higher. Over 8 eV ε₁ often grazes zero, so the plasmon can be many eV wide, and another zero could have counted. Its energy hasn't been tested against measurement."], "values": {"unscreened_plasma_energy_of_free_electrons_eV": 3.09, "least_unscreened_plasma_energy_over_polarisations_eV": 2.9, "polarisation_of_plasmon_and_onset": "along b", "lowest_plasmon_eV": 15.94, "interband_onset_eV": null, "reflectance_percent": {"450 nm": 42, "550 nm": 43, "633 nm": 41, "650 nm": 40}, "permittivity_at_633_nm": {"ε1": 10, "ε2": 13}, "interband_ε2": {"0.5 eV": 6.3, "0.75 eV": 8.0, "1 eV": 11, "1.25 eV": 11, "1.5 eV": 11, "2 eV": 13, "3 eV": 13, "5 eV": 7.3}, "colour_CIELAB": {"L*": 71, "a*": -1, "b*": 0, "C*": 1}, "sunlight_absorbed_by_an_opaque_piece_percent": 58, "daylight_through_a_10_nm_film_percent": 30, "width_of_hyperbolic_range_eV": 0.0, "absorption_of_a_small_sphere_in_water_um2_per_um3": {"400 to 700 nm": 12, "700 to 1350 nm": 5.7}, "mean_interband_ε2_from_800_to_2500_nm": 9.6}, "structure": {"cell": {"a": 4.145, "b": 5.854, "c": 20.718}, "sites": [["Sc", "2a", 0, 0, 0], ["Sc", "4i", 0, 0, 0.1993], ["Sc", "4i", 0, 0, 0.3956], ["Sb", "4j", 0.5, 0, 0.0993], ["Sb", "4j", 0.5, 0, 0.2991], ["Te", "2d", 0.5, 0, 0.5]], "relaxed_in": "r²SCAN+rVV10", "starting_structure": "a calculated one from the Alexandria database"}, "ground_state": {"method": "r²SCAN+rVV10", "program": "dft", "energy_above_hull_meV_per_atom": 5, "magnetic_order": "none"}, "notes_on_the_results": {"notes": ["The free electrons' plasma energy is 3.09 eV (3.1 along a, 3.3 along b and 2.9 along c). The plasmon is given for light polarised along b, where the crystal conducts best. That polarisation's ε₁ first rises through zero at 0.71 eV, but with an ε₂ of 10 that is too damped to count as a plasmon. The lowest zero that is sharp, or has little loss, is the plasmon at 15.94 eV.", "Up to 8 eV, the mean ε₂ of the transitions between bands has local peaks of 14 at 2.2 eV and 7.1 at 7.2 eV. For light polarised along b, the ε₂ of the transitions between bands is already over 1 at 0.3 eV, the lowest energy that is looked at, so no onset is given. A clear window, in which it stays under 1 just above the plasmon, is looked for only where the plasmon lies under 5 eV.", "Between 0.5 and 5 eV, a small sphere of it in water absorbs with its most prominent peak at 0.68 eV, where its cross-section for each volume is 7.0 μm² per μm³ and ε is −2.5 + 9.8i for the polarisation that absorbs most. By 5 eV that cross-section has risen further, to 61. The sphere's plasmon needs ε₁ near −3.5 and a small ε₂.", "From 5.18 eV to 5.72 eV, ε₁ is negative for one polarisation and positive for another, and that is the widest of several such stretches. But to count as hyperbolic it has to be larger in size than ε₂ in both, and no such range is 0.05 eV wide. Within that stretch it comes nearest at 5.68 eV, where ε is −0.17 + 6.3i along a, 0.00 + 6.8i along b and 0.18 + 6.6i along c."]}, "run_times": {"this_property": ["r²SCAN+rVV10 single point with independent-particle optics (10 atoms, 288 k-points, 95 empty bands): 9.1 min on 16 vCPUs (AMD EPYC)."]}}